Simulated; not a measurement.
{"formula": "(H3O)SbF6", "space_group": "I2_13", "property": "band gap", "method": {"name": "HSE06, without phonons or spin–orbit coupling, but for the values that name the coupling", "program": "dft", "known_error": "In our tests on crystals of molecules or rare-gas atoms, HSE06's gap was 2 to 4.6 eV narrower than our G₀W₀'s and 3.8 narrower than one measured band gap, though 0.3 above one edge of absorption."}, "notes": ["The change that spin–orbit coupling makes to the gap is from HSE06 made self-consistent with it."], "values": {"band_gap_eV": 7.45, "gap_type": "indirect", "valence_top_at": "H", "conduction_bottom_at": "Γ", "least_direct_gap_eV": 7.64, "least_direct_gap_at": "Γ", "band_gap_with_spin_orbit_eV": 7.45, "least_direct_gap_with_spin_orbit_eV": 7.64}, "structure": {"cell": {"a": 9.943}, "sites": [["Sb", "8a", 0.2489, 0.2489, 0.2489], ["O", "8a", -0.0059, -0.0059, -0.0059], ["H", "24c", 0.0459, 0.4465, 0.9247], ["F", "24c", 0.1032, 0.1492, 0.3144], ["F", "24c", 0.1008, 0.3576, 0.8038]], "relaxed_in": "r²SCAN+rVV10", "starting_structure": "a measured one from the Crystallography Open Database"}, "ground_state": {"method": "r²SCAN+rVV10", "program": "dft", "energy_above_hull_meV_per_atom": 0, "band_gap_eV": 5.91, "band_gap_with_spin_orbit_eV": 5.92, "magnetic_order": "none"}, "notes_on_the_results": {"notes": ["The remaining notes are on the crystal's structure and ground state.", "Its volume ends 5% smaller than in the measured structure from which it began. The calculation leaves out thermal and zero-point expansion."]}, "run_times": {"this_property": ["HSE06 single point with band energies (44 atoms, 3×3×3 k-mesh, bands at 3 k-points): 93 s on 16 vCPUs (Intel Xeon).", "HSE06 single point (44 atoms, 2×2×2 k-mesh): 16 s on 16 vCPUs (Intel Xeon).", "HSE06+SOC single point (44 atoms, 2×2×2 k-mesh): 93 s on 32 vCPUs (Intel Xeon).", "Together these used 79 vCPU-minutes."]}}